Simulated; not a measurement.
{"formula": "Cr2IrAl2B2", "space_group": "Cmmm", "property": "optical response and colour of a metal", "method": {"name": "r²SCAN", "program": "dft", "known_error": "In our tests on 21 metals, its reflectance near 633 nm missed the measured one by 4 percentage points in the median, but by 19 to 28 in copper, TiN and AuAl₂, and in an earlier test by 38 in VN."}, "notes": ["The spectrum is that of independent particles, without local fields or spin–orbit coupling. The free electrons' damping isn't calculated, but taken as 0.1 eV. The transitions between bands are smeared by 0.1 eV, and their lifetimes, which would smooth peaks and dips, are left out.", "A reflectance is a flat surface's at normal incidence, and the colour is that of its mirror reflection in daylight. They and ε are means over polarisations. The film is free-standing and has that mean ε, and the sunlight is AM1.5G. The sphere is far smaller than the wavelength, and a value for a range is a mean over photon energy. The dip is the lowest clear local minimum from 390 to 750 nm, and its place is only rough.", "These are the figures of the magnetic order that is given, and can change much with that order. The plasma energy and colour can be far off if the moments are false.", "The lowest plasmon is taken as the first energy at which ε₁ rises through zero with an ε₂ under 2, or under 5 if that zero is sharp. The strongest peak of energy loss can lie far higher. Over 8 eV ε₁ often grazes zero, so the plasmon can be many eV wide, and another zero could have counted. Its energy hasn't been tested against measurement.", "The remaining notes are on the crystal's structure and ground state.", "r²SCAN puts the magnetic metals Cr, Fe and Co too low in energy beside many of their compounds, so one that has been made can seem unstable, most of all where that element is among its competing phases."], "caution": "The crystal's structure or ground state is in some doubt; see the notes after the results.", "values": {"unscreened_plasma_energy_of_free_electrons_eV": 3.69, "least_unscreened_plasma_energy_over_polarisations_eV": 1.58, "polarisation_of_plasmon_and_onset": "along c", "lowest_plasmon_eV": 23.5, "interband_onset_eV": null, "reflectance_percent": {"450 nm": 51, "550 nm": 47, "633 nm": 48, "650 nm": 49}, "permittivity_at_633_nm": {"ε1": 6.8, "ε2": 19}, "dip_in_reflectance": {"wavelength_nm": 600, "reflectance_percent": 46}, "interband_ε2": {"0.5 eV": 15, "0.75 eV": 6.2, "1 eV": 12, "1.25 eV": 20, "1.5 eV": 22, "2 eV": 18, "3 eV": 15, "5 eV": 11}, "colour_CIELAB": {"L*": 74, "a*": 1, "b*": -3, "C*": 3}, "sunlight_absorbed_by_an_opaque_piece_percent": 50, "daylight_through_a_10_nm_film_percent": 24, "width_of_hyperbolic_range_eV": 0.39, "absorption_of_a_small_sphere_in_water_um2_per_um3": {"400 to 700 nm": 12, "700 to 1350 nm": 4.1}, "mean_interband_ε2_from_800_to_2500_nm": 14}, "structure": {"cell": {"a": 2.935, "b": 16.908, "c": 2.955}, "sites": [["Cr", "4i", 0, 0.1841, 0], ["Ir", "2a", 0, 0, 0], ["Al", "4j", 0, 0.4113, 0.5], ["B", "4j", 0, 0.2789, 0.5]], "relaxed_in": "r²SCAN", "starting_structure": "a calculated one, made by putting other elements into a structure from the Materials Project or the Crystallography Open Database and relaxing it with the learned potential PET-OMat"}, "ground_state": {"method": "r²SCAN", "program": "dft", "energy_above_hull_meV_per_atom": 24, "magnetic_order": "ferromagnetic", "kind_of_order_is_decided_in_this_method": false}, "notes_on_the_results": {"notes": ["The free electrons' plasma energy is 3.69 eV (3.8 along a, 1.6 along b and 4.9 along c). The plasmon is given for light polarised along c, where the crystal conducts best. That polarisation's ε₁ first rises through zero at 0.92 eV, but with an ε₂ of 16 that is too damped to count as a plasmon. The lowest zero that is sharp, or has little loss, is the plasmon at 23.50 eV.", "Up to 8 eV, the mean ε₂ of the transitions between bands has local peaks of 24 at 1.6 eV, 21 at 2.6 eV and 13 at 4.4 eV. For light polarised along c, the ε₂ of the transitions between bands is already over 1 at 0.3 eV, the lowest energy that is looked at, so no onset is given. A clear window, in which it stays under 1 just above the plasmon, is looked for only where the plasmon lies under 5 eV.", "At 633 nm, depending on the polarisation, it reflects 49% along a, 51% along b and 43% along c, a contrast of 8 points.", "Between 0.5 and 5 eV, a small sphere of it in water absorbs with its most prominent peak at 3.48 eV, where its cross-section for each volume is 30 μm² per μm³ and ε is 1.4 + 8.4i for the polarisation that absorbs most. By 5 eV that cross-section has risen further, to 45. The sphere's plasmon needs ε₁ near −3.5 and a small ε₂.", "From 0.38 eV to 0.77 eV the crystal is hyperbolic: ε₁ is negative for one polarisation and positive for another, and in both larger in size than ε₂. The loss matters least at 0.48 eV, where ε is −46 + 34i along a, 17 + 8.2i along b and −75 + 39i along c. Its lower end is set by the positive ε₁, and just beyond it ε is 10 + 11i along b. Its upper end is set by the negative ε₁, and just beyond it ε is −14 + 15i along c.", "The remaining notes are on the crystal's structure and ground state.", "The magnetic order is undecided, since the lowest states are too close to rank with confidence. DFT often gives a metal weak moments that the real one lacks, so this one's may not be real."]}, "run_times": {"this_property": ["r²SCAN single point with independent-particle optics (7 atoms, 1,440 k-points, 720-point k-mesh for the optics, 71 bands, k·p interpolation between the k-points, spin-polarised): 43 s on 16 vCPUs (AMD EPYC)."]}}